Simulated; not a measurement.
{"formula": "EuPdCuP2", "space_group": "I-4m2", "property": "Mössbauer parameters", "of": {"nucleus": "151Eu"}, "method": {"name": "r²SCAN", "program": "dft", "known_error": "In our tests its isomer shifts missed 26 measured ones by 1.3 mm/s on average, of a range of 14."}, "notes": ["The parameters are for atoms at rest. Velocities are for the γ ray of 21.54 keV. The coupling is eQVzz, for the ground level's tabulated quadrupole moment Q of +903 mb (Stone, IAEA, INDC(NDS)-0833, 2021).", "The isomer shift is against EuF₃, from the density at the nucleus by a straight line that is fitted to the measured shifts of 26 sites. It spreads the shifts of Eu(II) about half as widely again as they are measured. For Eu(III) it has held only in oxides and a fluoride. Beside Cl and Br, r²SCAN left that ion partly divalent, and its shift 4 mm/s too low. We haven't compared this nucleus's calculated couplings with measured ones.", "Spin–orbit coupling is left out, which can move the gradients at and beside Eu. In our tests it moved some heavy elements' by next to nothing, and Bi's in Bi₂Se₃ by over half.", "The gradients are those of the magnetic state, whose order, uneven filling of the orbitals or slight distortion can give a site a gradient or an asymmetry that the structure's symmetry forbids.", "In a metal, Eu that is really trivalent or of intermediate valence can come out too nearly divalent, with a shift that is several mm/s too low.", "The remaining notes are on the crystal's structure and ground state.", "r²SCAN puts Eu's filled 4f levels too high, which narrows the gap of a compound of divalent Eu or closes it, and its volume can be 5% too small.", "r²SCAN can choose the wrong magnetic order in a metal."], "caution": "The crystal's structure or ground state is in some doubt; see the notes after the results.", "structure": {"cell": {"a": 4.082, "c": 9.917}, "sites": [["Eu", "2a", 0, 0, 0], ["Pd", "2c", 0, 0.5, 0.25], ["Cu", "2d", 0, 0.5, 0.75], ["P", "4e", 0, 0, 0.3856]], "relaxed_in": "r²SCAN", "starting_structure": "a calculated one from the Open Quantum Materials Database"}, "values": {"sites": {"Eu": {"isomer_shift_mm_per_s": -9.1, "quadrupole_coupling_mm_per_s": -2.21, "Vzz_1e21_V_per_m2": -1.76, "asymmetry": 0, "Vzz_axis": "along c"}}}, "ground_state": {"method": "r²SCAN", "program": "dft", "energy_above_hull_meV_per_atom": 0, "magnetic_order": "ferromagnetic", "kind_of_order_is_decided_in_this_method": false}, "notes_on_the_results": {"notes": ["No hyperfine field is given, since in our tests at Eu and Gd its contact part was 3 to 8 times the whole measured field.", "The remaining notes are on the crystal's structure and ground state.", "The magnetic order is undecided, since the lowest states are too close to rank with confidence."]}, "run_times": {"this_property": ["r²SCAN single point with electric field gradients (5 atoms, 4,800 k-points, spin-polarised): 86 s on 16 vCPUs (Intel Xeon).", "r²SCAN single point with electric field gradients (5 atoms, 2,304 k-points, spin-polarised): 2.6 min on 4 vCPUs (Intel Xeon).", "Together these used 34 vCPU-minutes."]}}